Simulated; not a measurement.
{"title": "A matched pair for the selective deposition of Mo: Mo(CO)₆, with no inhibitor, on Mo(110) and on nitrided HfO₂", "precursor": "Mo(CO)₆ [hexacarbonylmolybdenum]", "co-reactant": "H₂ [hydrogen]", "series": ["Selective deposition: each precursor, with no inhibitor, on two surfaces. The first is bare Mo(110), and the second is aminated monoclinic HfO₂(001), with 3.8 bridging NH₂ and 3.8 bridging OH per nm²", "Selective deposition: Mo(CO)₆ [hexacarbonylmolybdenum], with no inhibitor, on two surfaces. The first is bare Mo(110), and the second is each member in turn"], "method": "Plane-wave PAW DFT, on periodic slabs. Learned potentials quenched any glass and proposed the poses and paths, and r²SCAN+rVV10 refined the lowest, so it gives the structures, bond lengths and charges. The other functionals' energies are single points on those structures, with hybrids only where the slab has a gap. A lower pose or path may exist, and only a few sorts of first reaction were searched.", "known_errors": "Such calculations failed our test of whether they predict a measured selectivity. A kinetic rule, which we fixed beforehand, turned their energies into a call of growth on one surface, on the other, or with no selectivity. It was right for 22 of 50 published cases (44%), where always saying “no selectivity” is right for 25. Of the 25 selective cases it got 6 and had 3 backwards, and it called 9 of the other 25 selective. Where all the functionals agreed it was right for 19 of 38. On 24 further cases it got 11, as does that same guess. This tests the slabs, the energies and that rule together, and says nothing of any one energy's accuracy. The simpler comparisons of rates that are given here weren't tested themselves, and neither they nor the methods' agreement should be read as a forecast of whether or where a film grows. Each surface is one small, ideal patch, which is taken to stay as it is. A rate is that of the most reactive site that was found, however scarce, so a face with few such sites can seem as reactive as one with many. Steps, grain boundaries, dirt, later reactions, the precursor's decomposition in the gas and the growth of nuclei are left out, so a ratio of first steps' rates isn't a film's selectivity. This method's transition states missed our check against measurements: r²SCAN+rVV10 put 18 of 19, mostly of small molecules on silicon and metals, lower against the gas than experiments do, and was off by 0.38 eV on average (76% of their mean size, or 3.7 decades in a rate at 250 °C), and rev-vdW-DF2 by 0.30 eV (59%). A second check judged r²SCAN+rVV10's mean errors by pass marks that we fixed beforehand. Its measurements are mostly of small molecules, and its desorptions mostly of weakly bound ones, near 200 K. The 55 free-energy barriers to desorption from metals were 22% off, mostly too high, which passes, but is no better than guessing one value for all (rev-vdW-DF2 was 30% off, mostly too low, and misses). Without Au and Ag r²SCAN+rVV10's error is 32%, which would miss. The 31 on bare oxides and graphite were 18% off, which passes (rev-vdW-DF2 was 29% off, and misses). The 20 prefactors of desorption were 1.5 decades off, mostly too high, which only just passes, but is no better than guessing one value for all. The 16 free-energy barriers to a first reaction on metals were 26% off, mostly too low, which misses (rev-vdW-DF2 was 26% off, mostly too low, and misses). The 14 free-energy barriers to a layer's decomposition on metals were 51% off, mostly too high, which misses, and is no better than guessing one value for all (rev-vdW-DF2 was 50% off, and misses). The worst was four times too high, in a perfect layer that left its fragments no free site, and 3 more layers gave no value. The 10 chances that a precursor reacts at a collision were 4.2 decades off, too high in 8, which misses, and is no better than guessing one value for all (rev-vdW-DF2 was 4.0 decades off, too high in 8, and misses). About half of those references are our estimates from the dose that saturates a face, whereas the calculation is for its best site. The 12 chances that H₂ or CH₄ reacts at a collision with a metal were 1.6 decades off, too high in 12, which passes (rev-vdW-DF2 was 1.0 decades off, too high in 10, and passes). The 43 full layers' densities were 27% off, which misses. On metals the outcome was right for 42 of 43 molecules that react on heating, and 18 of 27 that leave whole, which misses. Another 5 of its slowest cases hadn't ended. No rate was checked for a precursor of Mo, Ru or Hf, on a native oxide, or for any precursor on a layer. The nitrided HfO₂ slab isn't in its lowest form. The values here count from the slab as it was prepared, unless they say otherwise. We didn't test whether a state has taken a lower form.", "definitions": "Energies are electronic ones, in eV, with no zero-point term. A binding energy, a top and a reaction energy count from the surface and the molecule apart, and are negative where they lie lower. A reaction's top is its highest saddle, or what stands in for one, and its products may lie higher still. Its barrier is that top above the whole molecule's bound state, as it's given. No barrier was searched between that state and the gas or a path's start, so the desorption barrier is taken as the binding's size. A reaction's values are those of the site where its path was followed, and its product may lie lower at another. A table of the fastest reaction's rates takes each method's own fastest at each temperature. A star marks what is bound to the surface, and ·H a molecule or ligand that has taken up a hydrogen.", "rates": {"about": "Rates are by transition-state theory, from each named method's energies on r²SCAN+rVV10's structures, with a value for each temperature. The spread is the range of the methods' logarithms. rev-vdW-DF2 and optB88-vdW are close kin, so their agreement shows little. Gases are ideal, with their translation, rigid rotation, symmetry number and spin. Calculated vibrations are r²SCAN+rVV10's harmonic ones, of the whole molecule and of the surface's light atoms that it engages. A small imaginary one counts as real, and any under 50 cm⁻¹ is raised to that. Estimated vibrations come from a rule of ours, which turns a gas's rigid motions into soft vibrations and is fitted to calculated ones, so their prefactors are only typical ones. On 919 calculated states, most of them outside that fit, it misses the free energy's thermal part by 12% on average (about 13-fold in a rate at 280 °C), and by far more with bulky ligands, so it's shifted to match a like calculated state where there is one. Every site is taken to cover 0.2 nm², to match the calculated one, to ignore its neighbours and to trap each molecule that strikes it while it's empty. Desorption follows from that by detailed balance. “At once” marks a constant over kT/h, about 10¹³ s⁻¹, where this theory fails and no spread is given. A reaction's rate is how fast an unreacted site is converted for good, if that were its only reaction. A product can fall back until its by-product leaves, or until a further step uses it up, which is assumed to take a second. Only the time that a site spends unreacted is counted, so a rate can exceed that step's. An H atom that splits off an arriving molecule on a metal is assumed not to return. The rate includes the wait for a molecule, so it can't exceed the collisions, and methods that all reach that limit may still differ on the barrier. Tunnelling, other conformers and a weakly bound molecule's free gliding are left out, so the spread isn't the whole error. These are single steps on an ideal face, and not rates of growth.", "celsius": [150, 250, 350], "pressures_Pa": {"precursor": 10, "co-reactant": 100}}, "surfaces": {"Mo(110)": {"is": "bare Mo(110)", "work_function_eV": {"r²SCAN+rVV10": 4.74}}, "nitrided HfO₂": {"is": "aminated monoclinic HfO₂(001), with 3.8 bridging NH₂ and 3.8 bridging OH per nm²", "slab's_band_edges_from_the_vacuum_eV": {"r²SCAN+rVV10": {"highest_filled": -6.02, "lowest_empty": -1.75}, "HSE06-D3(BJ)": {"highest_filled": -6.7, "lowest_empty": -1.33}}}}, "precursor_on_the_clean_surfaces": {"Mo(110)": {"cell": "1.12 nm², 64 atoms before the gas, 3×3 k-points and 540 eV", "doubts": ["Some of these results are doubtful; see the notes after them."], "whole_molecule": {"held_by": "9 bonds between its C and the face's Mo, 4 bonds between its Mo and the face's Mo and 5 bonds between its O and the face's Mo", "shortest_distances_Å": {"its C to the face's Mo": 2.02, "its Mo to the face's Mo": 2.69, "its O to the face's Mo": 2.12}, "its_most_stretched_bond": "Mo–C, by 22%", "bader_charge_of_the_bound_molecule_e": -3.18, "binding_energy_eV": {"r²SCAN+rVV10": -5.35, "rev-vdW-DF2": -4.77, "optB88-vdW": -4.51, "spread": "0.84 eV (16%)"}, "vibrations": "calculated", "desorption": {"log10_prefactor_per_second_at_250_C": 20.0, "log10_rate_constant_per_second": {"r²SCAN+rVV10": [-44.3, -32.0, -23.7], "rev-vdW-DF2": [-37.4, -26.4, -19.0], "optB88-vdW": [-34.3, -23.9, -16.9], "spread": [10.0, 8.1, 6.8]}}}, "fastest_reaction_by_r²SCAN+rVV10_at_250_C": {"equation": "Mo(CO)₆ → Mo(CO)₅* + CO*", "doubts": ["Some of these results are doubtful; see the notes after them."], "sort": "scission of its Mo–CO bond", "lengths_at_its_top_Å": {"Mo–C, parting": 2.7}, "bader_charge_of_the_gas's_atoms_at_its_end_e": -3.06, "barrier_eV": {"r²SCAN+rVV10": 0.04, "rev-vdW-DF2": 0.15, "optB88-vdW": 0.19, "spread": "0.15 eV"}, "top_eV": {"r²SCAN+rVV10": -5.31, "rev-vdW-DF2": -4.62, "optB88-vdW": -4.32, "spread": "0.99 eV (19%)"}, "reaction_energy_eV": {"r²SCAN+rVV10": -5.92, "rev-vdW-DF2": -5.3, "optB88-vdW": -5.03, "spread": "0.89 eV (15%)"}, "vibrations": "calculated", "log10_prefactor_per_second_at_250_C": 12.5, "notes_on_the_results": {"doubts": ["One of its bonds parts where no saddle was located, so its saddle is that of another stage.", "Its reaction energy is that of a lower form of the product, to which no way was calculated."]}}, "log10_rate_of_the_fastest_reaction_per_site_per_second": {"r²SCAN+rVV10": [4.2, 4.1, 4.1], "rev-vdW-DF2": [4.2, 4.1, 4.1], "optB88-vdW": [4.2, 4.1, 4.1], "spread": [0.0, 0.0, 0.0]}, "notes_on_the_results": {"doubts": ["The bound molecule has a bond far longer than in the gas (Mo–C, by 22%), so it's only loosely called whole."]}}, "nitrided HfO₂": {"cell": "1.06 nm², 128 atoms before the gas, 1×1 k-points and 540 eV", "whole_molecule": {"held_by": "no bond or hydrogen bond, going by distances", "shortest_distances_Å": {"its O to the face's Hf": 3.01}, "bader_charge_of_the_bound_molecule_e": -0.03, "binding_energy_eV": {"r²SCAN+rVV10": -0.64, "rev-vdW-DF2": -0.43, "optB88-vdW": -0.66, "HSE06-D3(BJ)": -0.76, "ωB97M-V": -0.7, "spread": "0.33 eV (52%)"}, "vibrations": "calculated", "desorption": {"log10_prefactor_per_second_at_250_C": 16.9, "log10_rate_constant_per_second": {"r²SCAN+rVV10": [10.6, 11.8, 12.6], "rev-vdW-DF2": ["at once", "at once", "at once"], "optB88-vdW": [10.3, 11.6, 12.5], "HSE06-D3(BJ)": [9.2, 10.7, 11.7], "ωB97M-V": [9.8, 11.2, 12.1]}}}, "fastest_reaction_by_r²SCAN+rVV10_at_250_C": {"equation": "Mo(CO)₆ → Mo(CO)₅* + CO", "sort": "loss of its CO to the gas", "lengths_at_its_top_Å": {"Mo–C, parting": 2.89, "Mo–O, forming": 3.13}, "barrier_eV": {"r²SCAN+rVV10": 1.3, "rev-vdW-DF2": 1.35, "optB88-vdW": 1.3, "HSE06-D3(BJ)": 1.33, "ωB97M-V": 1.3, "spread": "0.05 eV (4%)"}, "top_eV": {"r²SCAN+rVV10": 0.66, "rev-vdW-DF2": 0.92, "optB88-vdW": 0.64, "HSE06-D3(BJ)": 0.57, "ωB97M-V": 0.6, "spread": "0.35 eV (53%)"}, "reaction_energy_with_the_by_product_in_the_gas_eV": {"r²SCAN+rVV10": 0.4, "rev-vdW-DF2": 0.61, "optB88-vdW": 0.39, "HSE06-D3(BJ)": 0.17, "ωB97M-V": 0.28, "spread": "0.44 eV (110%)"}, "desorption_barrier_of_the_by_product_eV": {"r²SCAN+rVV10": 0.34, "rev-vdW-DF2": 0.21, "optB88-vdW": 0.27, "HSE06-D3(BJ)": 0.19, "ωB97M-V": 0.22, "spread": "0.15 eV (44%)"}, "vibrations": "calculated", "log10_prefactor_per_second_at_250_C": 13.0}, "log10_rate_of_the_fastest_reaction_per_site_per_second": {"r²SCAN+rVV10": [-8.7, -7.0, -5.9], "rev-vdW-DF2": [-11.8, -9.6, -8.0], "optB88-vdW": [-8.4, -6.8, -5.7], "HSE06-D3(BJ)": [-7.6, -6.2, -5.2], "ωB97M-V": [-8.0, -6.4, -5.4], "spread": [4.2, 3.4, 2.8]}, "other_reactions": [{"equation": "Mo(CO)₆ → MoC₆O₆*, with new covalent bonds", "r²SCAN+rVV10": {"top_eV": -0.11, "reaction_energy_eV": -0.37}, "notes_on_the_results": {"doubts": ["At 250 °C its product mostly falls back."]}}]}}, "co_reactant_on_the_clean_surface": {"Mo(110)": {"cell": "1.12 nm², 64 atoms before the gas, 3×3 k-points and 510 eV", "whole_molecule": {"held_by": "2 bonds between its H and the face's Mo", "shortest_distances_Å": {"its H to the face's Mo": 1.88}, "its_most_stretched_bond": "H–H, by 17%", "bader_charge_of_the_bound_molecule_e": -0.17, "binding_energy_eV": {"r²SCAN+rVV10": -0.5, "rev-vdW-DF2": -0.4, "optB88-vdW": -0.35, "spread": "0.15 eV (30%)"}, "vibrations": "calculated", "desorption": {"log10_prefactor_per_second_at_250_C": 14.5, "log10_rate_constant_per_second": {"r²SCAN+rVV10": [9.2, 10.2, 10.9], "rev-vdW-DF2": [10.3, 11.1, 11.7], "optB88-vdW": [10.9, 11.6, 12.1], "spread": [1.7, 1.4, 1.2]}}}, "fastest_reaction_by_r²SCAN+rVV10_at_250_C": {"equation": "H₂ → H* + H*", "sort": "scission of its H–H bond", "lengths_at_its_top_Å": {"H–H, parting": 1.06}, "bader_charge_of_the_gas's_atoms_at_its_end_e": -0.98, "barrier_eV": {"r²SCAN+rVV10": 0.05, "rev-vdW-DF2": 0.07, "optB88-vdW": 0.08, "spread": "0.03 eV"}, "top_eV": {"r²SCAN+rVV10": -0.45, "rev-vdW-DF2": -0.34, "optB88-vdW": -0.27, "spread": "0.18 eV (40%)"}, "reaction_energy_eV": {"r²SCAN+rVV10": -1.62, "rev-vdW-DF2": -1.41, "optB88-vdW": -1.33, "spread": "0.29 eV (18%)"}, "vibrations": "calculated"}, "log10_rate_of_the_fastest_reaction_per_site_per_second": {"r²SCAN+rVV10": [6.3, 6.2, 6.2], "rev-vdW-DF2": [6.3, 6.2, 6.1], "optB88-vdW": [6.2, 6.2, 6.1], "spread": [0.1, 0.0, 0.1]}}}, "comparison": {"about": "These are calculated steps on ideal slabs, and no forecast of whether or where a film grows, even where the methods agree. A rule that we built on such steps called 22 of 50 published cases of selective deposition rightly (44%), where always saying “no selectivity” gets 25. What follows comes from the same states as the rates above. The precursor's uptake is how often an empty site gains it for at least a second. Where the bound molecule stays that long, every collision is assumed to count, less any that a calculated saddle before that state turns back. Otherwise it's the collisions times the chance of its likeliest reaction that leaves its central atom there. It has a range where a product can fall back or carry that atom off, or where the whole molecule, if it ignored its neighbours, would fill most sites but leaves within a second, as the further step that uses that state up takes a second or no time. Where r²SCAN+rVV10 has a by-product leave within that second, its calculated exit is the further step, and gives no range.", "log10_of_the_precursor's_uptake_on_Mo(110)_over_that_on_nitrided HfO₂": {"r²SCAN+rVV10": ["5.1 to 12.9", "5.2 to 11.2", "5.2 to 10.0"], "rev-vdW-DF2": ["8.6 to 16.0", "8.0 to 13.8", "7.6 to 12.2"], "optB88-vdW": ["6.1 to 12.6", "5.9 to 11.0", "5.8 to 9.8"], "spread": [3.5, 2.8, 2.4]}, "at_250_C": "By r²SCAN+rVV10, on Mo(110) the precursor binds by 5.4 eV and stays, and is assumed to be taken up at every collision, which is an upper limit, as any barrier on its way in is left out. On Mo(110) its bound state already has a bond far longer than in the gas, and so is partly reacted. On nitrided HfO₂ the precursor is taken up by reacting (Mo(CO)₆ → Mo(CO)₅* + CO), at about 10^-7 s⁻¹, or at about 10^-1 s⁻¹ if the product of another path (Mo(CO)₆ → MoC₆O₆*, with new covalent bonds), which can fall back, is used up at once. Its calculated uptake is at least tenfold faster on Mo(110) by all 3 methods."}, "run_times": {"about": "Measured hours of all the calculations that this pair draws on, most of which other records share. A card is a GPU.", "programs": ["dft", "dft", "PET-MAD-S 1.6.0", "simple-dftd3 1.7"], "r²SCAN+rVV10": {"core_hours": 236.79}, "rev-vdW-DF2": {"core_hours": 19.43}, "optB88-vdW": {"core_hours": 17.8}, "HSE06-D3(BJ)": {"core_hours": 33.41}, "ωB97M-V": {"core_hours": 94.73, "card_hours": 0.01}, "searches, and other runs": {"core_hours": 93.41, "card_hours": 0.08}}}